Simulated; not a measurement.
{"formula": "Pd", "space_group": "Fm-3m", "property": "relaxed structure and ground state", "method": {"name": "r²SCAN+rVV10", "program": "dft", "in_general": "The crystal is relaxed with density functional theory in a plane-wave PAW code, using r²SCAN+rVV10, with spin. That is r²SCAN, a meta-GGA functional, with the nonlocal rVV10 term for dispersion forces. DFT starts from a learned potential's guess (PET-MAD or PET-OMat) where that lies near the starting structure, and from the starting structure too where the guess goes far. A few collinear magnetic orders are tried wherever a moment survives, and the relaxation keeps the starting symmetry unless such an order lowers it. All this is at 0 K, for perfectly ordered crystals, without zero-point energy, spin–orbit coupling or a Hubbard U."}, "caution": "Some of these results are doubtful; see the notes after them.", "structure": {"cell": {"a": 3.894}, "sites": [["Pd", "4a", 0, 0, 0]], "relaxed_in": "r²SCAN+rVV10", "starting_structure": "a measured one from the Crystallography Open Database", "before_relaxation": {"space_group": "Fm-3m", "cell": {"a": 3.893}, "sites": [["Pd", "4a", 0, 0, 0]]}}, "values": {"volume_Å3_per_atom": 14.76, "density_g_per_cm3": 11.97, "formation_energy_eV_per_atom": 0.0, "cohesive_energy_eV_per_atom": 4.45, "band_gap_eV": 0.0, "magnetic_order": "ferromagnetic", "net_spin_moment_μB_per_formula_unit": 0.42, "largest_atomic_spin_moment_μB": 0.44}, "measured": ["Measured at an unlisted temperature: a = 3.890 Å (Wyckoff, Crystal Structures, volume 1, 1963; COD 9008478). The relaxed volume is 0.3% larger.", "The calculation began from the structure of COD 9009820 (Ellner, Journal of the Less Common Metals, 1981, doi:10.1016/0022-5088(81)90140-5)."], "notes_on_the_results": {"notes": ["Relaxed Pd: space group Fm-3m, 1 atom in the primitive cell, 14.76 Å³ per atom, 11.97 g/cm³", "Neighbours: Pd has 12 Pd at 2.75 Å [cuboctahedron].", "Formation energy: 0.000 eV per atom, from fcc Pd (space group Fm-3m, ferromagnetic in r²SCAN+rVV10, unlike the real metal; the moments lower it by about 10 meV per atom).", "Magnetism: ferromagnetic, with a net moment of 0.42 μB per formula unit (μ₀M = 0.329 T). The moments within atomic spheres, whose radii are about 0.4 of each atom's shortest bond and so grow with it, are Pd 0.44 μB. DFT often gives a metal weak moments that the real one lacks, so these may not be real.", "This is the lowest state found from seven collinear starts. On the structure relaxed from parallel spins, rougher runs with fewer k-points give the states these energies in meV per Pd: parallel, 0; no moments, +10.2. With each relaxed and with the full k-points, the best other state lies 11.0 meV per Pd higher.", "Band gap (r²SCAN+rVV10): none, so it is a metal. The density of states at the Fermi level, averaged over about 0.1 eV, is 1.36 per eV per atom. Its spin polarisation is 77%, in favour of the minority spin."]}, "run_times": {"this_calculation": ["r²SCAN+rVV10 single point, 9 runs: from 4 s (1 atom, 8×8×8 k-mesh, spin-polarised) to 12 s (4 atoms, 1,024 k-points, spin-polarised, light settings) on 4 vCPUs (AMD EPYC), summing to 69 s.", "r²SCAN+rVV10 relaxation, 3 runs (1 atom): from 6 s (24×24×24 k-mesh, 6 steps) to 15 s (24×24×24 k-mesh, spin-polarised, 4 steps) on 4 vCPUs (AMD EPYC), summing to 28 s.", "r²SCAN+rVV10 single point with band energies (1 atom, 24×24×24 k-mesh, bands at 413 k-points, spin-polarised): 7 s on 4 vCPUs (AMD EPYC).", "Together these used 6.9 vCPU-minutes."]}}